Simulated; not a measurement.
{"series": "On β-ZrF₄(100), one Zr atom takes one Cl after another", "what_changes": "their number", "about": "These values are gathered from the members' own records, and the series may have further members that aren't given here. A pair of members is compared in the methods that have both. The methods disagree on it if two put it in opposite orders, each by more than any stated margin, and it's otherwise too close to tell if one is within that margin. Signs are counted likewise. A percentage is null where the mean size is within the margin. Agreement between methods doesn't show that they're right.", "quantities": [{"quantity": "the energy to take up the last ligand from its acid, in eV", "methods_and_checks": ["A model of a step in thermal atomic layer etching. Materials and reagents are varied systematically, so this pair needn't be a known or workable etch. Each value is the energy of its equation's right side less the left, so a large positive one is a very unfavourable step. What isn't in square brackets is a gas. Each gas is the one written molecule, though some would condense or form dimers, as those of Al and Ga do strongly. Plane-wave PAW DFT, with no zero-point terms. Learned potentials proposed the structures, r²SCAN+rVV10 converged them, and any other method is a single point on those. RPBE has no dispersion term, so can put a state that dispersion binds, as it does a large adsorbed molecule, far too high. This sort missed our check against the temperatures at which chlorosilanes and TiCl₄ begin to etch fluoride powders, which tests only an order. Over 17 cases, the energy of an atom's whole removal from one flat face in r²SCAN+rVV10 put 28 of 38 like pairs (74%) in the measured order, where the mark was 75% and chance gives 50%. Those cases rest on seven slabs, and no other ligand or sort of surface was tested. With two or more ligands on the atom, one search alone can miss a far lower form. "], "members": [{"member": "1", "note": "[surface] + HCl → [Zr with 1 Cl] + HF.", "r²SCAN+rVV10": 0.26, "HSE06-D3(BJ)": 0.18, "rev-vdW-DF2": 0.27, "RPBE": 0.38, "ωB97M-V": 0.27}, {"member": "2", "note": "[Zr with 1 Cl] + HCl → [Zr with 2 Cl] + HF.", "r²SCAN+rVV10": 0.34, "HSE06-D3(BJ)": 0.25, "rev-vdW-DF2": 0.38, "RPBE": 0.61, "ωB97M-V": 0.32}, {"member": "3", "note": "[Zr with 2 Cl] + HCl → [Zr with 3 Cl] + HF.", "r²SCAN+rVV10": 0.6, "HSE06-D3(BJ)": 0.48, "rev-vdW-DF2": 0.59, "RPBE": 0.79, "ωB97M-V": 0.59}, {"member": "4", "note": "[Zr with 3 Cl] + HCl → [Zr with 4 Cl] + HF. By a learned potential, the surface with 4 Cl on its Zr atom and 4 F fewer is metastable by about 0.6 eV.", "r²SCAN+rVV10": 0.81, "HSE06-D3(BJ)": 0.68, "rev-vdW-DF2": 0.76, "RPBE": 0.91, "ωB97M-V": 0.82}], "agreement": {"margin": 0.03, "all methods but RPBE": {"on_each_member's_sign": {"agree": 4, "disagree": 0}, "on_each_pair's_order": {"agree": 6, "disagree": 0}}, "all methods": {"on_each_member's_sign": {"agree": 4, "disagree": 0}, "on_each_pair's_order": {"agree": 6, "disagree": 0}}, "HSE06-D3(BJ) against r²SCAN+rVV10": {"on_each_member's_sign": {"agree": 4, "disagree": 0}, "on_each_pair's_order": {"agree": 6, "disagree": 0}, "mean_difference": -0.105, "mean_absolute_difference_as_percent_of_the_mean_size": 20.9, "mean_absolute_difference_in_changes_between_members_as_percent_of_their_mean_size": 9.4}, "rev-vdW-DF2 against r²SCAN+rVV10": {"on_each_member's_sign": {"agree": 4, "disagree": 0}, "on_each_pair's_order": {"agree": 6, "disagree": 0}, "mean_difference": -0.0025, "mean_absolute_difference_as_percent_of_the_mean_size": 5.5, "mean_absolute_difference_in_changes_between_members_as_percent_of_their_mean_size": 15.2}, "ωB97M-V against r²SCAN+rVV10": {"on_each_member's_sign": {"agree": 4, "disagree": 0}, "on_each_pair's_order": {"agree": 6, "disagree": 0}, "mean_difference": -0.0025, "mean_absolute_difference_as_percent_of_the_mean_size": 2.5, "mean_absolute_difference_in_changes_between_members_as_percent_of_their_mean_size": 5.8}, "RPBE against r²SCAN+rVV10": {"on_each_member's_sign": {"agree": 4, "disagree": 0}, "on_each_pair's_order": {"agree": 6, "disagree": 0}, "mean_difference": 0.17, "mean_absolute_difference_as_percent_of_the_mean_size": 33.8, "mean_absolute_difference_in_changes_between_members_as_percent_of_their_mean_size": 30.4}}}, {"quantity": "the energy for the atom to leave with its ligands, in eV", "methods_and_checks": ["A model of a step in thermal atomic layer etching. Materials and reagents are varied systematically, so this pair needn't be a known or workable etch. Each value is the energy of its equation's right side less the left, so a large positive one is a very unfavourable step. What isn't in square brackets is a gas. Each gas is the one written molecule, though some would condense or form dimers, as those of Al and Ga do strongly. Plane-wave PAW DFT, with no zero-point terms. Learned potentials proposed the structures, r²SCAN+rVV10 converged them, and any other method is a single point on those. RPBE has no dispersion term, so can put a state that dispersion binds, as it does a large adsorbed molecule, far too high. This sort missed our check against the temperatures at which chlorosilanes and TiCl₄ begin to etch fluoride powders, which tests only an order. Over 17 cases, the energy of an atom's whole removal from one flat face in r²SCAN+rVV10 put 28 of 38 like pairs (74%) in the measured order, where the mark was 75% and chance gives 50%. Those cases rest on seven slabs, and no other ligand or sort of surface was tested. With two or more ligands on the atom, one search alone can miss a far lower form. "], "members": [{"member": "1", "note": "[Zr with 1 Cl] → [vacancy] + ZrF₃Cl.", "r²SCAN+rVV10": 3.39, "HSE06-D3(BJ)": 3.07, "rev-vdW-DF2": 2.52, "RPBE": 0.5, "ωB97M-V": 3.43}, {"member": "2", "note": "[Zr with 2 Cl] → [vacancy] + ZrF₂Cl₂.", "r²SCAN+rVV10": 3.25, "HSE06-D3(BJ)": 2.96, "rev-vdW-DF2": 2.37, "RPBE": 0.13, "ωB97M-V": 3.34}, {"member": "3", "note": "[Zr with 3 Cl] → [vacancy] + ZrFCl₃.", "r²SCAN+rVV10": 2.85, "HSE06-D3(BJ)": 2.62, "rev-vdW-DF2": 2.0, "RPBE": -0.41, "ωB97M-V": 2.97}, {"member": "4", "note": "[Zr with 4 Cl] → [vacancy] + ZrCl₄. By a learned potential, the surface with 4 Cl on its Zr atom and 4 F fewer is metastable by about 0.6 eV.", "r²SCAN+rVV10": 2.24, "HSE06-D3(BJ)": 2.06, "rev-vdW-DF2": 1.45, "RPBE": -1.08, "ωB97M-V": 2.36}], "agreement": {"margin": 0.03, "all methods but RPBE": {"on_each_member's_sign": {"agree": 4, "disagree": 0}, "on_each_pair's_order": {"agree": 6, "disagree": 0}}, "all methods": {"on_each_member's_sign": {"agree": 2, "disagree": 2}, "on_each_pair's_order": {"agree": 6, "disagree": 0}}, "HSE06-D3(BJ) against r²SCAN+rVV10": {"on_each_member's_sign": {"agree": 4, "disagree": 0}, "on_each_pair's_order": {"agree": 6, "disagree": 0}, "mean_difference": -0.255, "mean_absolute_difference_as_percent_of_the_mean_size": 8.7, "mean_absolute_difference_in_changes_between_members_as_percent_of_their_mean_size": 12.5}, "rev-vdW-DF2 against r²SCAN+rVV10": {"on_each_member's_sign": {"agree": 4, "disagree": 0}, "on_each_pair's_order": {"agree": 6, "disagree": 0}, "mean_difference": -0.848, "mean_absolute_difference_as_percent_of_the_mean_size": 28.9, "mean_absolute_difference_in_changes_between_members_as_percent_of_their_mean_size": 7.5}, "ωB97M-V against r²SCAN+rVV10": {"on_each_member's_sign": {"agree": 4, "disagree": 0}, "on_each_pair's_order": {"agree": 6, "disagree": 0}, "mean_difference": 0.0925, "mean_absolute_difference_as_percent_of_the_mean_size": 3.2, "mean_absolute_difference_in_changes_between_members_as_percent_of_their_mean_size": 7.0}, "RPBE against r²SCAN+rVV10": {"on_each_member's_sign": {"agree": 2, "disagree": 2}, "on_each_pair's_order": {"agree": 6, "disagree": 0}, "mean_difference": -3.15, "mean_absolute_difference_as_percent_of_the_mean_size": 107.3, "mean_absolute_difference_in_changes_between_members_as_percent_of_their_mean_size": 37.1}}}, {"quantity": "the energy of the whole removal from this site, in eV", "methods_and_checks": ["A model of a step in thermal atomic layer etching. Materials and reagents are varied systematically, so this pair needn't be a known or workable etch. Each value is the energy of its equation's right side less the left, so a large positive one is a very unfavourable step. What isn't in square brackets is a gas. Each gas is the one written molecule, though some would condense or form dimers, as those of Al and Ga do strongly. Plane-wave PAW DFT, with no zero-point terms. Learned potentials proposed the structures, r²SCAN+rVV10 converged them, and any other method is a single point on those. RPBE has no dispersion term, so can put a state that dispersion binds, as it does a large adsorbed molecule, far too high. This sort missed our check against the temperatures at which chlorosilanes and TiCl₄ begin to etch fluoride powders, which tests only an order. Over 17 cases, the energy of an atom's whole removal from one flat face in r²SCAN+rVV10 put 28 of 38 like pairs (74%) in the measured order, where the mark was 75% and chance gives 50%. Those cases rest on seven slabs, and no other ligand or sort of surface was tested. With two or more ligands on the atom, one search alone can miss a far lower form. "], "members": [{"member": "1", "note": "[surface] + HCl → [vacancy] + ZrF₃Cl + HF.", "r²SCAN+rVV10": 3.64, "HSE06-D3(BJ)": 3.24, "rev-vdW-DF2": 2.79, "RPBE": 0.88, "ωB97M-V": 3.71}, {"member": "2", "note": "[surface] + 2 HCl → [vacancy] + ZrF₂Cl₂ + 2 HF.", "r²SCAN+rVV10": 3.84, "HSE06-D3(BJ)": 3.39, "rev-vdW-DF2": 3.02, "RPBE": 1.13, "ωB97M-V": 3.93}, {"member": "3", "note": "[surface] + 3 HCl → [vacancy] + ZrFCl₃ + 3 HF.", "r²SCAN+rVV10": 4.04, "HSE06-D3(BJ)": 3.53, "rev-vdW-DF2": 3.24, "RPBE": 1.37, "ωB97M-V": 4.15}, {"member": "4", "note": "[surface] + 4 HCl → [vacancy] + ZrCl₄ + 4 HF.", "r²SCAN+rVV10": 4.24, "HSE06-D3(BJ)": 3.66, "rev-vdW-DF2": 3.45, "RPBE": 1.62, "ωB97M-V": 4.37}], "agreement": {"margin": 0.03, "all methods but RPBE": {"on_each_member's_sign": {"agree": 4, "disagree": 0}, "on_each_pair's_order": {"agree": 6, "disagree": 0}}, "all methods": {"on_each_member's_sign": {"agree": 4, "disagree": 0}, "on_each_pair's_order": {"agree": 6, "disagree": 0}}, "HSE06-D3(BJ) against r²SCAN+rVV10": {"on_each_member's_sign": {"agree": 4, "disagree": 0}, "on_each_pair's_order": {"agree": 6, "disagree": 0}, "mean_difference": -0.485, "mean_absolute_difference_as_percent_of_the_mean_size": 12.3, "mean_absolute_difference_in_changes_between_members_as_percent_of_their_mean_size": 30.0}, "rev-vdW-DF2 against r²SCAN+rVV10": {"on_each_member's_sign": {"agree": 4, "disagree": 0}, "on_each_pair's_order": {"agree": 6, "disagree": 0}, "mean_difference": -0.815, "mean_absolute_difference_as_percent_of_the_mean_size": 20.7, "mean_absolute_difference_in_changes_between_members_as_percent_of_their_mean_size": 10.0}, "ωB97M-V against r²SCAN+rVV10": {"on_each_member's_sign": {"agree": 4, "disagree": 0}, "on_each_pair's_order": {"agree": 6, "disagree": 0}, "mean_difference": 0.1, "mean_absolute_difference_as_percent_of_the_mean_size": 2.5, "mean_absolute_difference_in_changes_between_members_as_percent_of_their_mean_size": 10.0}, "RPBE against r²SCAN+rVV10": {"on_each_member's_sign": {"agree": 4, "disagree": 0}, "on_each_pair's_order": {"agree": 6, "disagree": 0}, "mean_difference": -2.69, "mean_absolute_difference_as_percent_of_the_mean_size": 68.3, "mean_absolute_difference_in_changes_between_members_as_percent_of_their_mean_size": 23.0}}}, {"quantity": "the energy of the whole removal from the bulk crystal, in eV", "methods_and_checks": ["A model of a step in thermal atomic layer etching. Materials and reagents are varied systematically, so this pair needn't be a known or workable etch. Each value is the energy of its equation's right side less the left, so a large positive one is a very unfavourable step. What isn't in square brackets is a gas. Each gas is the one written molecule, though some would condense or form dimers, as those of Al and Ga do strongly. Plane-wave PAW DFT, with no zero-point terms. Learned potentials proposed the structures, r²SCAN+rVV10 converged them, and any other method is a single point on those. RPBE has no dispersion term, so can put a state that dispersion binds, as it does a large adsorbed molecule, far too high. This sort missed our check against the temperatures at which chlorosilanes and TiCl₄ begin to etch fluoride powders, which tests only an order. Over 17 cases, the energy of an atom's whole removal from one flat face in r²SCAN+rVV10 put 28 of 38 like pairs (74%) in the measured order, where the mark was 75% and chance gives 50%. Those cases rest on seven slabs, and no other ligand or sort of surface was tested. With two or more ligands on the atom, one search alone can miss a far lower form. "], "members": [{"member": "1", "note": "[Zr's share of the crystal] + HCl → ZrF₃Cl + HF.", "r²SCAN+rVV10": 2.79, "HSE06-D3(BJ)": 2.43, "rev-vdW-DF2": 2.12, "RPBE": 0.61, "ωB97M-V": 2.84}, {"member": "2", "note": "[Zr's share of the crystal] + 2 HCl → ZrF₂Cl₂ + 2 HF.", "r²SCAN+rVV10": 2.98, "HSE06-D3(BJ)": 2.58, "rev-vdW-DF2": 2.35, "RPBE": 0.85, "ωB97M-V": 3.06}, {"member": "3", "note": "[Zr's share of the crystal] + 3 HCl → ZrFCl₃ + 3 HF.", "r²SCAN+rVV10": 3.18, "HSE06-D3(BJ)": 2.72, "rev-vdW-DF2": 2.57, "RPBE": 1.1, "ωB97M-V": 3.28}, {"member": "4", "note": "[Zr's share of the crystal] + 4 HCl → ZrCl₄ + 4 HF.", "r²SCAN+rVV10": 3.38, "HSE06-D3(BJ)": 2.84, "rev-vdW-DF2": 2.78, "RPBE": 1.34, "ωB97M-V": 3.5}], "agreement": {"margin": 0.03, "all methods but RPBE": {"on_each_member's_sign": {"agree": 4, "disagree": 0}, "on_each_pair's_order": {"agree": 6, "disagree": 0}}, "all methods": {"on_each_member's_sign": {"agree": 4, "disagree": 0}, "on_each_pair's_order": {"agree": 6, "disagree": 0}}, "HSE06-D3(BJ) against r²SCAN+rVV10": {"on_each_member's_sign": {"agree": 4, "disagree": 0}, "on_each_pair's_order": {"agree": 6, "disagree": 0}, "mean_difference": -0.44, "mean_absolute_difference_as_percent_of_the_mean_size": 14.3, "mean_absolute_difference_in_changes_between_members_as_percent_of_their_mean_size": 30.5}, "rev-vdW-DF2 against r²SCAN+rVV10": {"on_each_member's_sign": {"agree": 4, "disagree": 0}, "on_each_pair's_order": {"agree": 6, "disagree": 0}, "mean_difference": -0.628, "mean_absolute_difference_as_percent_of_the_mean_size": 20.4, "mean_absolute_difference_in_changes_between_members_as_percent_of_their_mean_size": 11.7}, "ωB97M-V against r²SCAN+rVV10": {"on_each_member's_sign": {"agree": 4, "disagree": 0}, "on_each_pair's_order": {"agree": 6, "disagree": 0}, "mean_difference": 0.0875, "mean_absolute_difference_as_percent_of_the_mean_size": 2.8, "mean_absolute_difference_in_changes_between_members_as_percent_of_their_mean_size": 11.7}, "RPBE against r²SCAN+rVV10": {"on_each_member's_sign": {"agree": 4, "disagree": 0}, "on_each_pair's_order": {"agree": 6, "disagree": 0}, "mean_difference": -2.11, "mean_absolute_difference_as_percent_of_the_mean_size": 68.4, "mean_absolute_difference_in_changes_between_members_as_percent_of_their_mean_size": 23.9}}}, {"quantity": "the energy to take up the last ligand from another reagent, in eV", "methods_and_checks": ["A model of a step in thermal atomic layer etching. Materials and reagents are varied systematically, so this pair needn't be a known or workable etch. Each value is the energy of its equation's right side less the left, so a large positive one is a very unfavourable step. What isn't in square brackets is a gas. Each gas is the one written molecule, though some would condense or form dimers, as those of Al and Ga do strongly. Plane-wave PAW DFT, with no zero-point terms. Learned potentials proposed the structures, r²SCAN+rVV10 converged them, and any other method is a single point on those. RPBE has no dispersion term, so can put a state that dispersion binds, as it does a large adsorbed molecule, far too high. This sort missed our check against the temperatures at which chlorosilanes and TiCl₄ begin to etch fluoride powders, which tests only an order. Over 17 cases, the energy of an atom's whole removal from one flat face in r²SCAN+rVV10 put 28 of 38 like pairs (74%) in the measured order, where the mark was 75% and chance gives 50%. Those cases rest on seven slabs, and no other ligand or sort of surface was tested. With two or more ligands on the atom, one search alone can miss a far lower form. "], "members": [{"member": "1", "note": "[surface] + SiCl₄ → [Zr with 1 Cl] + SiFCl₃.", "r²SCAN+rVV10": -0.29, "HSE06-D3(BJ)": -0.26, "rev-vdW-DF2": -0.21, "RPBE": -0.08, "ωB97M-V": -0.25}, {"member": "2", "note": "[Zr with 1 Cl] + SiCl₄ → [Zr with 2 Cl] + SiFCl₃.", "r²SCAN+rVV10": -0.2, "HSE06-D3(BJ)": -0.18, "rev-vdW-DF2": -0.1, "RPBE": 0.15, "ωB97M-V": -0.2}, {"member": "3", "note": "[Zr with 2 Cl] + SiCl₄ → [Zr with 3 Cl] + SiFCl₃.", "r²SCAN+rVV10": 0.05, "HSE06-D3(BJ)": 0.05, "rev-vdW-DF2": 0.11, "RPBE": 0.33, "ωB97M-V": 0.07}, {"member": "4", "note": "[Zr with 3 Cl] + SiCl₄ → [Zr with 4 Cl] + SiFCl₃. By a learned potential, the surface with 4 Cl on its Zr atom and 4 F fewer is metastable by about 0.6 eV.", "r²SCAN+rVV10": 0.26, "HSE06-D3(BJ)": 0.24, "rev-vdW-DF2": 0.28, "RPBE": 0.45, "ωB97M-V": 0.3}], "agreement": {"margin": 0.03, "all methods but RPBE": {"on_each_member's_sign": {"agree": 4, "disagree": 0}, "on_each_pair's_order": {"agree": 6, "disagree": 0}}, "all methods": {"on_each_member's_sign": {"agree": 3, "disagree": 1}, "on_each_pair's_order": {"agree": 6, "disagree": 0}}, "HSE06-D3(BJ) against r²SCAN+rVV10": {"on_each_member's_sign": {"agree": 4, "disagree": 0}, "on_each_pair's_order": {"agree": 6, "disagree": 0}, "mean_difference": 0.0075, "mean_absolute_difference_as_percent_of_the_mean_size": 8.8, "mean_absolute_difference_in_changes_between_members_as_percent_of_their_mean_size": 8.9}, "rev-vdW-DF2 against r²SCAN+rVV10": {"on_each_member's_sign": {"agree": 4, "disagree": 0}, "on_each_pair's_order": {"agree": 6, "disagree": 0}, "mean_difference": 0.065, "mean_absolute_difference_as_percent_of_the_mean_size": 32.5, "mean_absolute_difference_in_changes_between_members_as_percent_of_their_mean_size": 13.7}, "ωB97M-V against r²SCAN+rVV10": {"on_each_member's_sign": {"agree": 4, "disagree": 0}, "on_each_pair's_order": {"agree": 6, "disagree": 0}, "mean_difference": 0.025, "mean_absolute_difference_as_percent_of_the_mean_size": 12.5, "mean_absolute_difference_in_changes_between_members_as_percent_of_their_mean_size": 7.4}, "RPBE against r²SCAN+rVV10": {"on_each_member's_sign": {"agree": 3, "disagree": 1}, "on_each_pair's_order": {"agree": 6, "disagree": 0}, "mean_difference": 0.258, "mean_absolute_difference_as_percent_of_the_mean_size": 128.8, "mean_absolute_difference_in_changes_between_members_as_percent_of_their_mean_size": 28.9}}}, {"quantity": "the energy of the whole removal from this site by that reagent, in eV", "methods_and_checks": ["A model of a step in thermal atomic layer etching. Materials and reagents are varied systematically, so this pair needn't be a known or workable etch. Each value is the energy of its equation's right side less the left, so a large positive one is a very unfavourable step. What isn't in square brackets is a gas. Each gas is the one written molecule, though some would condense or form dimers, as those of Al and Ga do strongly. Plane-wave PAW DFT, with no zero-point terms. Learned potentials proposed the structures, r²SCAN+rVV10 converged them, and any other method is a single point on those. RPBE has no dispersion term, so can put a state that dispersion binds, as it does a large adsorbed molecule, far too high. This sort missed our check against the temperatures at which chlorosilanes and TiCl₄ begin to etch fluoride powders, which tests only an order. Over 17 cases, the energy of an atom's whole removal from one flat face in r²SCAN+rVV10 put 28 of 38 like pairs (74%) in the measured order, where the mark was 75% and chance gives 50%. Those cases rest on seven slabs, and no other ligand or sort of surface was tested. With two or more ligands on the atom, one search alone can miss a far lower form. "], "members": [{"member": "1", "note": "[surface] + SiCl₄ → [vacancy] + ZrF₃Cl + SiFCl₃.", "r²SCAN+rVV10": 3.1, "HSE06-D3(BJ)": 2.81, "rev-vdW-DF2": 2.31, "RPBE": 0.42, "ωB97M-V": 3.18}, {"member": "2", "note": "[surface] + 2 SiCl₄ → [vacancy] + ZrF₂Cl₂ + 2 SiFCl₃.", "r²SCAN+rVV10": 2.76, "HSE06-D3(BJ)": 2.52, "rev-vdW-DF2": 2.06, "RPBE": 0.2, "ωB97M-V": 2.88}, {"member": "3", "note": "[surface] + 3 SiCl₄ → [vacancy] + ZrFCl₃ + 3 SiFCl₃.", "r²SCAN+rVV10": 2.41, "HSE06-D3(BJ)": 2.23, "rev-vdW-DF2": 1.8, "RPBE": -0.01, "ωB97M-V": 2.58}, {"member": "4", "note": "[surface] + 4 SiCl₄ → [vacancy] + ZrCl₄ + 4 SiFCl₃.", "r²SCAN+rVV10": 2.06, "HSE06-D3(BJ)": 1.92, "rev-vdW-DF2": 1.53, "RPBE": -0.23, "ωB97M-V": 2.28}], "agreement": {"margin": 0.03, "all methods but RPBE": {"on_each_member's_sign": {"agree": 4, "disagree": 0}, "on_each_pair's_order": {"agree": 6, "disagree": 0}}, "all methods": {"on_each_member's_sign": {"agree": 2, "disagree": 1, "too_close_to_tell": 1}, "on_each_pair's_order": {"agree": 6, "disagree": 0}}, "HSE06-D3(BJ) against r²SCAN+rVV10": {"on_each_member's_sign": {"agree": 4, "disagree": 0}, "on_each_pair's_order": {"agree": 6, "disagree": 0}, "mean_difference": -0.213, "mean_absolute_difference_as_percent_of_the_mean_size": 8.2, "mean_absolute_difference_in_changes_between_members_as_percent_of_their_mean_size": 14.7}, "rev-vdW-DF2 against r²SCAN+rVV10": {"on_each_member's_sign": {"agree": 4, "disagree": 0}, "on_each_pair's_order": {"agree": 6, "disagree": 0}, "mean_difference": -0.657, "mean_absolute_difference_as_percent_of_the_mean_size": 25.5, "mean_absolute_difference_in_changes_between_members_as_percent_of_their_mean_size": 25.1}, "ωB97M-V against r²SCAN+rVV10": {"on_each_member's_sign": {"agree": 4, "disagree": 0}, "on_each_pair's_order": {"agree": 6, "disagree": 0}, "mean_difference": 0.147, "mean_absolute_difference_as_percent_of_the_mean_size": 5.7, "mean_absolute_difference_in_changes_between_members_as_percent_of_their_mean_size": 13.5}, "RPBE against r²SCAN+rVV10": {"on_each_member's_sign": {"agree": 2, "disagree": 1, "too_close_to_tell": 1}, "on_each_pair's_order": {"agree": 6, "disagree": 0}, "mean_difference": -2.49, "mean_absolute_difference_as_percent_of_the_mean_size": 96.3, "mean_absolute_difference_in_changes_between_members_as_percent_of_their_mean_size": 37.8}}}]}